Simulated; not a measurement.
{"formula": "CrWO4", "space_group": "Cmmm", "property": "dielectric response", "method": {"name": "PBEsol+U (U = 2.8 eV on Cr and 6.2 eV on W) perturbation theory, at 0 K, in its magnetic order", "program": "dft", "known_error": "In our tests of PBEsol on magnetic insulators, nearly all with a U, the electronic permittivity was typically 17% above the measured one (17 crystals, whose mean errors ran from 5 to 40%), and the static one typically 15% off, mostly too high, and at worst by about 43% (19, many measured at room temperature), but no tested crystal had a moment on a 4d or 5d metal."}, "notes": ["The indices and the reflectance, at normal incidence, hold well below the gap and above the vibrations, and the polarisability is by Clausius and Mossotti's relation. A single permittivity is a mean over directions, and the single index and the reflectance follow from the mean electronic permittivity. The principal indices are listed lowest first, and the birefringence is their spread.", "Tensors have x along a and y in the plane of a and b, and a Born tensor is that of the atom at its site's listed position, with a row for each direction of the field. An element's sites are numbered in the structure's order.", "The listed frequencies are harmonic, at Γ and transverse, with each degenerate set given once. Stability away from Γ wasn't calculated.", "The values leave out spin–orbit coupling.", "The remaining notes are on the crystal's structure and ground state.", "The gap in r²SCAN+U may be too narrow, but a U on Mo or W can also open a gap in a crystal that is really a metal.", "The magnetic orders were compared without spin–orbit coupling, which is strong on W, and can change which is lowest.", "r²SCAN+U can choose the wrong magnetic order, or give one to a crystal that really has none."], "caution": "Some of these results are doubtful; see the notes after them.", "values": {"static_permittivity": 21.7, "electronic_permittivity": 6.76, "ionic_permittivity": 15.0, "refractive_index": 2.6, "principal_refractive_indices": [2.436, 2.628, 2.73], "birefringence": 0.294, "reflectance_below_the_gap": 0.198, "electronic_polarisability_Å3_per_formula_unit": 10.0, "static_permittivity_tensor": [[25.8, 0, 0], [0, 10.2, 0], [0, 0, 29.2]], "electronic_permittivity_tensor": [[7.45, 0, 0], [0, 5.93, 0], [0, 0, 6.91]], "born_charges_e": [{"site": "Cr", "mean": 3.61, "tensor": [[3.45, 0, 0], [0, 3.89, 0], [0, 0, 3.5]]}, {"site": "W", "mean": 6.62, "tensor": [[8.51, 0, 0], [0, 3.69, 0], [0, 0, 7.67]]}, {"site": "O1", "mean": -2.68, "tensor": [[-4.76, 0, 0], [0, -0.87, 0], [0, 0, -2.41]]}, {"site": "O2", "mean": -2.44, "tensor": [[-1.22, 0, 0], [0, -2.92, 0], [0, 0, -3.17]]}], "infrared_active_frequencies_cm-1": [136, 277, 285, 349, 383, 402, 549, 557, 602], "permittivity_that_each_adds": [4.5, 3.92, 0.03, 0.16, 0.55, 2.29, 2.04, 0.64, 0.85], "other_optical_frequencies_cm-1": [162, 400, 452, 580, 669, 800], "highest_polar_longitudinal_frequency_cm-1": 790}, "structure": {"cell": {"a": 6.367, "b": 6.479, "c": 3.108}, "sites": [["Cr", "2a", 0, 0, 0], ["W", "2c", 0.5, 0, 0.5], ["O", "4h", 0.1997, 0, 0.5], ["O", "4i", 0, 0.305, 0]], "relaxed_in": "r²SCAN+U (U = 1 eV on Cr and 3 eV on W)", "starting_structure": "a calculated one from the Materials Project"}, "ground_state": {"method": "r²SCAN+U", "program": "dft", "energy_above_hull_meV_per_atom": 0, "magnetic_order": "ferromagnetic"}, "notes_on_the_results": {"notes": ["Perturbation theory here doesn't take r²SCAN+U with spin, so the crystal was relaxed again in PBEsol+U, with a U of 2.8 eV on Cr and 6.2 eV on W. These results are for that crystal, and the structure that is given is the one from which it began. The new cell is 0.3% smaller, and its gap on the k-mesh is 0.94 eV.", "Of the 15.0 that the ions add to the mean permittivity, 4.50 comes from the vibration at 136 cm⁻¹ (kinetic energy 38% Cr, 34% W and 28% O), 3.92 from that at 277 cm⁻¹ (78% O and 22% W) and 2.29 from that at 402 cm⁻¹ (56% O and 44% Cr). The polar vibrations' mean frequency, weighted by what each adds and taken over inverse squares, is 215 cm⁻¹.", "The lowest optical vibration's kinetic energy is 38% Cr, 34% W and 28% O, and the highest one's 100% O.", "With so narrow a gap the electronic permittivity can be far off.", "The structure's symmetry forbids piezoelectricity.", "The remaining notes are on the crystal's structure and ground state.", "Two compounds that might be among its lowest competing phases, W₈O₂₁ (from the Materials Project, space group Pbam, with 116 atoms in its primitive cell) and W₂₅O₇₃ (from the Materials Project, space group P2/c, with 196 atoms in its primitive cell), went uncalculated, so the energy above the hull may be too low.", "An estimate puts this formula's other structure higher. It rests on a stored DFT result in the DFT code's r²SCAN+U.", "A U works against bonds between atoms of Mo or W, and favours moments in their place: in our tests with r²SCAN, it removed the pairs of MoO₂'s measured structure, and took the real La₂Mo₂O₇ from 9 to 67 meV per atom above the hull. Here such atoms have moments and lie near enough to bond, so those moments, the structure and any gap may be false, and the crystal may seem more stable than it is."]}, "run_times": {"this_property": ["PBEsol+U single point, 6 runs (6 atoms, spin-polarised): from 2 s (72 k-points, light settings) to 16 s (576 k-points) on 4 vCPUs (AMD EPYC), summing to 46 s.", "PBEsol+U search for the lowest filling of the orbitals, 2 runs (6 atoms, 54 k-points, spin-polarised, light settings): 3 to 16 s each on 4 vCPUs (AMD EPYC).", "PBEsol+U relaxation (6 atoms, 300 k-points, spin-polarised, 5 steps): 31 s on 4 vCPUs (AMD EPYC).", "PBEsol+U single point with band energies, 2 runs (6 atoms, 576 k-points, spin-polarised): 10 s (bands at 8 k-points) and 17 s (bands at 283 k-points) on 4 vCPUs (AMD EPYC).", "PBEsol+U DFPT Γ-point phonons, permittivity and Born charges with their ground state (6 atoms, 350 k-points, 1,400-point k-mesh for the field's response in a reduced basis, spin-polarised): 3.2 min on 16 vCPUs (Intel Xeon).", "Together these used 59 vCPU-minutes."]}}